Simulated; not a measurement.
{"formula": "TlIn2PaSe4", "space_group": "P2/m", "property": "relaxed structure and formation energy", "method": {"name": "r²SCAN+rVV10", "program": "dft", "known_error": "On compounds of Pa to Cm in our tests, with or without rVV10, it missed over 50 measured formation enthalpies by 0.07 to 0.08 eV per atom and 147 volumes by 2.2% on average. Its competing phases and elements may have used any of our builds. Put on one zero, their energies agreed within 0.13 meV per atom in nine of ten, but about one magnetic run in fifty ended in another state."}, "notes": ["A learned potential took the relaxation's first steps, and DFT finished it. No distortion of lower symmetry was looked for, except any that an order of spins or orbitals brings, so the crystal may be unstable against one.", "The values with spin–orbit coupling rest on a further run, with no atom moved and the spins started along c. All the others leave it out. With Pa to Cm we haven't tested the coupling's effect on the formation energy against measurement, and it can differ much between functionals and between programs.", "The hull is built from a list of measured and predicted phases of these elements, in the same method. Most of those were relaxed by a learned potential and then loosely by DFT, which in a few left the potential's cell as it was.", "In our tests the cohesive energies of Th to Cm missed by up to 1 eV per atom.", "Without spin–orbit coupling, which lowers free atoms of Tl, Pb, Bi and Po, the cohesive energy is too high.", "The states at the Fermi level are averaged over about 0.1 eV.", "A label such as In1 counts that element's sites, in the structure's order.", "The formation energy is relative to hcp Tl, fcc In, tetragonal Pa and trigonal Se.", "Our list of phases has no other structure of this formula, so none was compared.", "Few compounds of Pa have been made, so a missing competing phase is likelier than usual.", "A partly filled 5f shell has several states in r²SCAN, and a calculation can end in one that is up to 0.1 eV per atom above the lowest, with another gap and another ranking of the magnetic orders.", "The moments on protactinium are the spins alone, without the orbital moment, which opposes the spin and is usually as large or larger. The real moments on protactinium, and their order, may be quite different, or they may vanish.", "Protactinium has no stable isotope, so this crystal is radioactive.", "r²SCAN puts the filled 5f levels of protactinium too high and the empty ones too low, which can close a gap, and then makes its magnetic order unreliable.", "r²SCAN+rVV10 can give a metal moments that are too large, or that the real one lacks, and can choose the wrong order."], "caution": "Some of these results are doubtful; see the notes after them.", "values": {"formation_energy_eV_per_atom": -0.853, "energy_above_hull_meV_per_atom": 104, "cohesive_energy_eV_per_atom": 4.02, "band_gap_eV": 0.0, "states_at_fermi_level_per_eV_per_atom": 0.38, "unenhanced_sommerfeld_coefficient_mJ_per_K2_per_mol_of_atoms": 0.9, "density_g_per_cm3": 7.07, "volume_Å3_per_atom": 28.79, "magnetic_order": "ferromagnetic", "kind_of_order_is_decided_in_this_method": false, "net_moment_μB_per_formula_unit": 0.81, "formation_energy_with_spin_orbit_eV_per_atom": -0.84, "band_gap_with_spin_orbit_eV": 0.0, "states_at_fermi_level_with_spin_orbit_per_eV_per_atom": 0.41, "dimensions_of_bonding": 3, "is_polar": false, "nearest_neighbours_Å": {"Pa–Se": 2.82, "In–Se": 2.93, "Tl–Se": 3.22}, "neighbours": {"Tl": "6 Se (2 at 3.22 and 4 at 3.24 Å) [TlSe₆ octahedron, angles 78 to 102°]", "In1": "6 Se (4 at 3.29 and 2 at 3.37 Å) [InSe₆ octahedron, angles 77 to 103°]", "In2": "6 Se (4 at 2.93 and 2 at 2.98 Å) [InSe₆ octahedron, angles 83 to 97°]", "Pa": "6 Se (2 at 2.82 and 4 at 2.86 Å) [PaSe₆ octahedron]", "Se1": "2 Pa at 2.86 Å, 3 In (1 at 2.98 and 2 at 3.29 Å) and 1 Tl at 3.22 Å", "Se2": "1 Pa at 2.82 Å, 3 In (2 at 2.93 and 1 at 3.37 Å) and 2 Tl at 3.24 Å"}, "lowest_mixture_of_other_formulas": [{"formula": "InSe", "space_group": "R3m", "share_of_atoms": 0.375, "formation_energy_eV_per_atom": -0.654, "structure_is_from": "the Materials Project"}, {"formula": "Tl2PaSe3", "space_group": "Fddd", "share_of_atoms": 0.375, "formation_energy_eV_per_atom": -1.08, "structure_is_from": "Alexandria"}, {"formula": "PaSe2", "space_group": "Pnma", "share_of_atoms": 0.188, "formation_energy_eV_per_atom": -1.637, "structure_is_by_analogy": true}, {"formula": "In", "share_of_atoms": 0.062}], "energy_above_that_mixture_meV_per_atom": 104}, "structure": {"cell": {"a": 7.485, "b": 4.075, "c": 7.889, "beta": 106.81}, "sites": [["Tl", "1a", 0, 0, 0], ["In", "1e", 0.5, 0.5, 0], ["In", "1g", 0.5, 0, 0.5], ["Pa", "1f", 0, 0.5, 0.5], ["Se", "2m", 0.2284, 0, 0.7109], ["Se", "2n", 0.2493, 0.5, 0.2927]], "relaxed_in": "r²SCAN+rVV10", "before_relaxation": {"source": "a calculated one from the Alexandria database", "space_group": "P2/m", "cell": {"a": 7.816, "b": 4.265, "c": 7.857, "beta": 107.84}, "sites": [["Tl", "1a", 0, 0, 0], ["In", "1e", 0.5, 0.5, 0], ["In", "1g", 0.5, 0, 0.5], ["Pa", "1f", 0, 0.5, 0.5], ["Se", "2m", 0.2131, 0, 0.7052], ["Se", "2n", 0.2229, 0.5, 0.2936]]}}, "notes_on_the_results": {"notes": ["Through its 6 Se, Tl shares edges with 2 Tl, 6 In and 4 Pa, and corners with 6 In. Through its 6 Se, In1 shares edges with 4 Tl, 6 In and 2 Pa, and corners with 6 Pa. Through its 6 Se, In2 shares edges with 2 Tl, 6 In and 4 Pa, and corners with 6 Tl. Through its 6 Se, Pa shares edges with 4 Tl, 6 In and 2 Pa, and corners with 6 In.", "The magnetic order is undecided, since the lowest states are too close to rank with confidence."]}, "run_times": {"relaxation_and_ground_state": ["The learned potential PET-MAD, first guess at the structure, which DFT may not use (8 atoms): 12 s on 4 vCPUs (Intel Xeon).", "r²SCAN+rVV10 single point, 2 runs (8 atoms): 17 s (144 k-points, light settings) and 23 s (36 k-points, spin-polarised) on 4 vCPUs (Intel Xeon).", "r²SCAN+rVV10 single point, 13 runs (spin-polarised, light settings): from 10 s (8 atoms, 160 k-points) to 29 s (32 atoms, 40 k-points) on 16 vCPUs, summing to 3.3 min.", "r²SCAN+rVV10 relaxation, 3 runs (spin-polarised): from 42 s (8 atoms, 168 k-points, 10 steps) to 67 s (16 atoms, 192 k-points, 5 steps) on 16 vCPUs (Intel Xeon), summing to 2.9 min.", "r²SCAN+rVV10 single point with band energies (8 atoms, 384 k-points, bands at 294 k-points, spin-polarised): 46 s on 16 vCPUs (Intel Xeon).", "r²SCAN+rVV10 single point with density of states (8 atoms, 80 k-points, 640-point k-mesh for the density of states, spin-polarised): 23 s on 16 vCPUs (Intel Xeon).", "r²SCAN+rVV10+SOC single point with density of states (8 atoms, 80 k-points, 640-point k-mesh for the density of states): 95 s on 16 vCPUs (Intel Xeon).", "Together these used 2.4 vCPU-hours."]}}